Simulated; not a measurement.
{"formula": "SrAg2MgF6", "space_group": "P2_1/c", "property": "band gap under pressure", "method": {"name": "r²SCAN, from cells of slightly less and more volume with the shape and atoms relaxed, at 0 K", "program": "dft", "known_error": "In our tests of r²SCAN on nine mostly stiff crystals without moments, the gap's dE/d ln V was on average 1.0 eV from the measured one and its dE/dP 7 meV per GPa, though a soft crystal's error per GPa can be many times that."}, "notes": ["The remaining notes are on the crystal's structure and ground state.", "r²SCAN puts Cu's and Ag's filled d levels too high, so such a compound's gap is typically 1 to 2 eV too narrow, and can close."], "caution": "Some of these results are doubtful; see the notes after them.", "values": {"gap_slope_with_pressure_meV_per_GPa": 0.3, "gap_slope_with_log_volume_eV": -0.02, "least_direct_gap_slope_with_log_volume_eV": -0.35, "hydrostatic_bulk_modulus_GPa": 74.1}, "structure": {"cell": {"a": 5.778, "b": 5.971, "c": 10.028, "beta": 124.09}, "sites": [["Ag", "4e", 0.2703, 0.0556, 0.7509], ["Sr", "2a", 0, 0, 0], ["Mg", "2d", 0.5, 0, 0.5], ["F", "4e", 0.1578, 0.0559, 0.2779], ["F", "4e", 0.2839, 0.6774, 0.0599], ["F", "4e", 0.4027, 0.2238, 0.0712]], "relaxed_in": "r²SCAN", "starting_structure": "a calculated one from the Alexandria database"}, "ground_state": {"method": "r²SCAN", "program": "dft", "energy_above_hull_meV_per_atom": 65, "band_gap_eV": 2.68, "magnetic_order": "none"}, "notes_on_the_results": {"notes": ["With 2% less and more volume (steps of 0.02 in ln V), and the shape and atoms relaxed, the pressure changes by +1.55 and −1.41 GPa, which is a bulk modulus of 74.1 GPa. Each 1% of volume changes a by 0.38%, b by 0.22% and c by 0.36%, and the angles too.", "The r²SCAN gap changes by +1 meV when squeezed and by +1 meV when stretched, so dE/d ln V is −0.02 eV and dE/dP is 0.3 meV per GPa. The two sides differ, so that slope is rough.", "The least direct gap changes by +8 meV when squeezed and by −6 meV when stretched, so its dE/d ln V is −0.35 eV and its dE/dP is 4.8 meV per GPa.", "A slope of under 1 eV in the volume is within the method's error, so even its sign is unsure."]}, "run_times": {"this_property": ["r²SCAN relaxation in a fixed cell, 7 runs (20 atoms, 140 k-points): from 14 s (1 step) to 26 s (3 steps) on 16 vCPUs (AMD EPYC), summing to 2.6 min.", "r²SCAN single point with band energies, 3 runs (20 atoms, 36 k-points, bands at 59 k-points): 9 to 13 s each on 16 vCPUs (AMD EPYC), summing to 32 s.", "Together these used 50 vCPU-minutes."]}}